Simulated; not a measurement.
{"formula": "Ba4SrO5", "space_group": "I4/m", "property": "lattice thermal conductivity", "of": {"temperature_K": 300}, "method": {"name": "the phonons' Boltzmann equation with three-phonon, four-phonon and isotope scattering, and wave-like tunnelling between branches, on forces from r²SCAN", "program": "The DFT code, phono3py 4.13 and FourPhonon 1.3, with our own scripts for the force constants", "known_error": "In our tests near 300 K, some in PBEsol, crystals that were too anharmonic for this method or had imaginary modes came out at 0.3 to 4 times the measured value."}, "notes": ["Ba and Sr are ordered here on sites with like surroundings, over which a real sample may mix them at random. The conductivity is the ordered model's. Scattering by disorder is left out, so the disordered alloy's may be several times lower, above all where it mixes unlike masses.", "An element's sites are numbered in the order in which the structure lists them.", "Wavevectors q are in the reciprocal axes of the conventional cell.", "The remaining notes are on the crystal's structure and ground state.", "The gap in r²SCAN is typically 20 to 30% too narrow, by our tests."], "caution": "Some of these results are doubtful; see the notes after them.", "structure": {"cell": {"a": 8.648, "c": 5.472}, "sites": [["Ba", "8h", 0.2024, 0.3985, 0], ["Sr", "2a", 0, 0, 0], ["O", "2b", 0, 0, 0.5], ["O", "8h", 0.0953, 0.7137, 0]], "relaxed_in": "r²SCAN", "starting_structure": "a calculated one from the Alexandria database"}, "values": {"conductivity_W_per_m_K": null}, "ground_state": {"method": "r²SCAN", "program": "dft", "energy_above_hull_meV_per_atom": 15, "magnetic_order": "none"}, "notes_on_the_results": {"notes": ["The conductivity isn't settled, since at 300 K the calculated widths of its phonons are on average 11.7% of their frequencies, and we trust this perturbation theory only up to 8%. Without four-phonon scattering, whose calculated rates are unsure once they are so high, the mean width would be 7.5%. The fitted force constants give no imaginary phonon.", "The solution itself came to 1.78 W/(m K), as a mean over directions. That and the figures below may be far off, and count as no values. In our tests, crystals that were too anharmonic mostly came out at 0.4 to 0.9 times their measured conductivities, but CuI at 4 times. The force constants were fitted to the forces in 128 randomly displaced supercells, with Born charges found by perturbation theory with r²SCAN.", "By direction, the solution came to 1.64 W/(m K) in the plane of a and b, and 2.06 along c.", "The heat capacity is 1.89 MJ/(m³ K). In displacements as large as classical thermal motion's, the cubic forces are 19% of the harmonic ones. The strongest bonds set that figure, which says little of a loosely held atom. Over all the modes, most of which carry little heat, the phonons' widths are on average 11.7% of their frequencies, and would be 7.5% without four-phonon scattering. Four-phonon collisions make 23% of the scattering of those that carry the heat.", "Half of the heat is carried by phonons below 47 cm⁻¹, and nine tenths below 303, in a spectrum that reaches 419. Half is carried by free paths of over 13 nm, in modes that hold 0.78% of the heat capacity. Half is carried by phonons that are faster than 2.4 km/s, and half by those that live longer than 4.3 ps. These medians follow whichever modes still carry the heat, so more scattering can raise them.", "By frequency, in steps of 50 cm⁻¹ from zero, the shares of the heat are 53, 18, 7, 4, 4, 4, 5 and 5%, with 1% above 400. By branch, counted from the lowest at each wavevector, the first 6 carry 23, 23, 18, 1, 1 and 1%, and the other 24 together 34%.", "These are the 8 modes with the largest shares of the heat on this mesh of 882 wavevectors, each with its number of equivalent wavevectors, its frequency, speed and lifetime, and their joint share: branch 1 at q = (1/7, 0, 0), ×4, 14 cm⁻¹, 2.5 km/s, 78 ps, 5.2%; branch 1 at q = (0, 0, 1/9), ×2, 17 cm⁻¹, 2.4 km/s, 110 ps, 4.7%; branch 2 at q = (0, 0, 1/9), ×2, 17 cm⁻¹, 2.4 km/s, 110 ps, 4.7%; branch 1 at q = (1/7, 0, 1/9), ×8, 22 cm⁻¹, 2.4 km/s, 30 ps, 3.8%; branch 3 at q = (1/7, 0, 0), ×4, 26 cm⁻¹, 4.7 km/s, 14 ps, 3.5%; branch 1 at q = (1/7, 1/7, 0), ×4, 19 cm⁻¹, 2.4 km/s, 50 ps, 2.9%; branch 3 at q = (1/7, 0, 1/9), ×8, 40 cm⁻¹, 4.5 km/s, 5.5 ps, 2.5%; branch 3 at q = (1/7, 1/7, 1/9), ×8, 47 cm⁻¹, 4.4 km/s, 6.6 ps, 2.5%. The modes nearest Γ also stand for the longer waves that the mesh misses, so their shares, and those of the lowest frequencies, depend on the mesh. The four-phonon rates are sampled at random, so the lifetime and share of a mode that is scattered mostly that way can be far off.", "It would be 33% higher without four-phonon scattering, the same with one isotope of each element, and 1% lower by relaxation times, which treat every collision as resisting the flow. Tunnelling between modes gives 24% of it, or 0.42 W/(m K), which is left out of the shares of the heat above. Our own correction for the longest sound waves, which phono3py's mesh samples poorly, gives 11% of the conductivity. In grains of 100 nm, whose walls scatter every phonon, it is 1.45 W/(m K), or 81% as much. Of the heat in those grains, tunnelling aside, half is carried below 63 cm⁻¹ and nine tenths below 327, and the lowest three branches carry 52%. With the bulk crystal's tunnelling, the conductivity within such a grain is 1.37 W/(m K) along a, 1.37 along b and 1.61 along c. Tunnelling isn't calculated again for the mean values without four-phonon scattering, with one isotope of each element and in grains, but is held at 0.42 W/(m K).", "By the fitted force constants, the lowest optical mode at Γ is 72 cm⁻¹, moving the atoms mostly along c, with 57% of its kinetic energy on O (49% on O1) and 42% on Sr; and the lowest mode of the waves that double the cell, at q = (1/2, 1/2, 0), is 49 cm⁻¹, moving the atoms mostly perpendicular to c, with 100% of its kinetic energy on Ba.", "At 300 K its phonons are strongly damped. Heat then also shifts their frequencies, which is left out, and can change the value by a third or more.", "A separate calculation of its harmonic spectrum, by frozen waves, found no imaginary mode at its own wavevectors."]}, "run_times": {"this_property": ["Drawing of randomly displaced supercells: 2 s on 4 vCPUs (Intel Xeon).", "r²SCAN single point, 98 runs: from 10 s (40 atoms, 4 k-points) to 33 s (40 atoms, 2×2×2 k-mesh) on 4 vCPUs (AMD EPYC), summing to 30 min.", "r²SCAN single point, 34 runs (50 atoms): from 9 s (6 k-points) to 18 s (2×2×2 k-mesh) on 16 vCPUs (AMD EPYC), summing to 6.6 min.", "r²SCAN DFPT permittivity and Born charges with their ground state (10 atoms, 96 k-points, further k-points of its own for the field's response): 9 s on 16 vCPUs (AMD EPYC).", "phono3py and FourPhonon, phonon Boltzmann transport with three-phonon scattering and randomly sampled four-phonon processes, after a fit of force constants to given forces (10 atoms, 882 three-phonon q-points): 3.2 min on 16 vCPUs (AMD EPYC).", "Together these used 4.6 vCPU-hours."]}}